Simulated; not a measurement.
{"formula": "Ni4Pt5Zn", "space_group": "P4/mmm", "property": "electric field gradients and quadrupole couplings", "method": {"name": "r²SCAN", "program": "our DFT code", "known_error": "These runs use our DFT code's usual PAW data, as the ground state did."}, "notes": ["The gradients are for atoms at rest. Vzz is the tensor's principal value of largest size. A coupling is the size of eQVzz/h, for the isotope's tabulated quadrupole moment Q (Stone, IAEA, INDC(NDS)-0833, 2021). A site's number counts its element's sites in the structure's order.", "Spin–orbit coupling is left out, which can move the gradients at and beside Pt. In our tests it moved some heavy elements' by next to nothing, and Bi's in Bi₂Se₃ by over half.", "The gradients are those of the magnetic state, whose order, uneven filling of the orbitals or slight distortion can give a site a gradient or an asymmetry that the structure's symmetry forbids. Where it makes a site's atoms differ, the largest is given. An NQR line leaves out the hyperfine field of that order, which would split it.", "The remaining notes are on the crystal's structure and ground state.", "r²SCAN can give a metal moments that are too large, or that the real one lacks, and can choose the wrong order."], "caution": "Some of these results are doubtful; see the notes after them.", "structure": {"cell": {"a": 2.737, "c": 17.804}, "sites": [["Ni", "2g", 0, 0, 0.099], ["Ni", "2g", 0, 0, 0.2971], ["Pt", "1c", 0.5, 0.5, 0], ["Pt", "2h", 0.5, 0.5, 0.1983], ["Pt", "2h", 0.5, 0.5, 0.3962], ["Zn", "1b", 0, 0, 0.5]], "relaxed_in": "r²SCAN", "starting_structure": "a calculated one from the Alexandria database"}, "values": {"sites": {"Ni1": {"Vzz_1e21_V_per_m2": 2.97, "asymmetry": 0.0, "isotope": "61Ni", "quadrupole_coupling_size_MHz": 11.6, "highest_NQR_line_MHz": 5.82}, "Ni2": {"Vzz_1e21_V_per_m2": 5.28, "asymmetry": 0.0, "isotope": "61Ni", "quadrupole_coupling_size_MHz": 20.7, "highest_NQR_line_MHz": 10.3}, "Pt1": {"Vzz_1e21_V_per_m2": 5.75, "asymmetry": 0.0, "Vzz_axis": "along c"}, "Pt2": {"Vzz_1e21_V_per_m2": 4.45, "asymmetry": 0.0, "Vzz_axis": "along c"}, "Pt3": {"Vzz_1e21_V_per_m2": 14.1, "asymmetry": 0.0, "Vzz_axis": "along c"}, "Zn": {"Vzz_1e21_V_per_m2": -3.15, "asymmetry": 0.0, "isotope": "67Zn", "quadrupole_coupling_size_MHz": 9.3, "highest_NQR_line_MHz": 2.79}}}, "ground_state": {"method": "r²SCAN", "program": "our DFT code", "energy_above_hull_meV_per_atom": 13, "magnetic_order": "ferromagnetic", "kind_of_order_is_decided_in_this_method": false}, "notes_on_the_results": {"notes": ["By Löwdin's projections in our DFT code, Pt1's d orbitals hold 9.03 electrons, and dxy + dx²−y² − (dxz + dyz)/2 − dz² is −0.09, with z along the axis of Vzz; Pt2's d orbitals hold 9.03 electrons, and dxy + dx²−y² − (dxz + dyz)/2 − dz² is −0.10, with z along the axis of Vzz; Pt3's d orbitals hold 9.17 electrons, and dxy + dx²−y² − (dxz + dyz)/2 − dz² is −0.10, with z along the axis of Vzz. These counts move charge from anions to cations, so they compare only between sites with like neighbours, and to about 0.03 electron. A positive imbalance makes Vzz more positive, but uneven p orbitals, which aren't counted, often outweigh it.", "The gradient at Pt1, Pt2 and Pt3 is what is left of large parts that cancel.", "The gradient at Ni1 and Ni2 is less sure than the known error says. In our repeats of gradients over 0.3 × 10²¹ V/m² that passed our other checks, our DFT code's and VASP's sizes differed by over a quarter at 17 of 48 sites of Ni, against 4% of the sites of most other elements.", "At Ni1, Ni2 and Zn, a coarser mesh of k-points may change the gradient by up to a quarter, or by 0.04 × 10²¹ V/m² where it is small.", "We haven't compared a gradient at Pt1, Pt2 and Pt3 with measurement, so the known error doesn't cover it.", "The remaining notes are on the crystal's structure and ground state.", "The magnetic order is undecided, since the lowest states are too close to rank with confidence."]}, "run_times": {"this_property": ["Our DFT code, r²SCAN single point with electric field gradients (10 atoms, 2,904 k-points, spin-polarised): 41 s on 16 vCPUs (AMD EPYC).", "Our DFT code, r²SCAN single point with electric field gradients on a coarser k-mesh as a check (10 atoms, 1,444 k-points, spin-polarised): 5.9 min on 4 vCPUs (Intel Xeon).", "Our DFT code, r²SCAN single point (10 atoms, 676 k-points, spin-polarised): 2.3 min on 4 vCPUs (AMD EPYC).", "Together these used 44 vCPU-minutes."]}}